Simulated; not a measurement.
{"formula": "ScIrCuSn", "space_group": "F-43m", "property": "relaxed structure and formation energy", "method": {"name": "r²SCAN", "program": "our DFT code", "known_error": "On alloys and other crystals with few anions or none in our tests, it missed measured formation enthalpies by 0.05 eV per atom and volumes by 1.5% on average. Its competing phases and elements may have used any of our builds. Put on one zero, their energies agreed within 0.13 meV per atom in nine of ten, but about one magnetic run in fifty ended in another state."}, "notes": ["A learned potential took the relaxation's first steps, and DFT finished it. No distortion of lower symmetry was looked for, except any that an order of spins or orbitals brings, so the crystal may be unstable against one.", "The values with spin–orbit coupling rest on a further run, with no atom moved. All the others leave it out. In our tests on six compounds, our DFT code and VASP differed by 0.01 eV per atom on average in the coupling's effect on the formation energy.", "The hull is built from a list of measured and predicted phases of these elements, in the same method. Most of those were relaxed by a learned potential and then loosely by DFT, which in a few left the potential's cell as it was.", "In our tests the cohesive energies of 22 transition metals missed by 0.4 eV per atom on average, and a compound carries its elements' errors in proportion.", "The states at the Fermi level are averaged over about 0.1 eV.", "The formation energy is relative to hcp Sc (ferromagnetic in r²SCAN, unlike the real metal; the moments lower that metal by about 40 meV per Sc atom), fcc Ir, fcc Cu and grey Sn.", "Our list of phases has no other structure of this formula, so none was compared.", "r²SCAN puts grey tin, the reference for Sn, about 0.1 eV per atom too far below white tin, the metal (against the real difference in Mehl et al., arXiv:2010.07168). So a metal's formation energy can be about 0.1 eV too high for each Sn atom, as our fit to measured intermetallics also finds, with a wide scatter. That changes its energy above the hull only where elemental Sn is a competing phase."], "values": {"formation_energy_eV_per_atom": -0.536, "energy_above_hull_meV_per_atom": 110, "cohesive_energy_eV_per_atom": 5.11, "band_gap_eV": 0.0, "states_at_fermi_level_per_eV_per_atom": 0.48, "unenhanced_sommerfeld_coefficient_mJ_per_K2_per_mol_of_atoms": 1.12, "density_g_per_cm3": 10.54, "volume_Å3_per_atom": 16.52, "magnetic_order": "none", "formation_energy_with_spin_orbit_eV_per_atom": -0.523, "band_gap_with_spin_orbit_eV": 0.0, "states_at_fermi_level_with_spin_orbit_per_eV_per_atom": 0.48, "dimensions_of_bonding": 3, "is_polar": false, "nearest_neighbours_Å": {"Ir–Sn": 2.78, "Sc–Cu": 2.78, "Sc–Ir": 2.78}, "neighbours": {"Sc": "4 Ir at 2.78 Å, 4 Cu at 2.78 Å and 6 Sn at 3.21 Å", "Ir": "4 Sc at 2.78 Å, 4 Sn at 2.78 Å and 6 Cu at 3.21 Å", "Cu": "4 Sc at 2.78 Å, 4 Sn at 2.78 Å and 6 Ir at 3.21 Å", "Sn": "4 Ir at 2.78 Å, 4 Cu at 2.78 Å and 6 Sc at 3.21 Å"}, "lowest_mixture_of_other_formulas": [{"formula": "ScIrSn", "space_group": "P-62m", "share_of_atoms": 0.75, "formation_energy_eV_per_atom": -0.862, "structure_is_by_analogy": true}, {"formula": "Cu", "share_of_atoms": 0.25}], "energy_above_that_mixture_meV_per_atom": 110}, "structure": {"cell": {"a": 6.418}, "sites": [["Sc", "4a", 0, 0, 0], ["Ir", "4c", 0.25, 0.25, 0.25], ["Cu", "4d", 0.75, 0.75, 0.75], ["Sn", "4b", 0.5, 0.5, 0.5]], "relaxed_in": "r²SCAN", "before_relaxation": {"source": "a calculated one from the Open Quantum Materials Database", "space_group": "F-43m", "cell": {"a": 6.462}, "sites": [["Sc", "4a", 0, 0, 0], ["Ir", "4c", 0.25, 0.25, 0.25], ["Cu", "4d", 0.75, 0.75, 0.75], ["Sn", "4b", 0.5, 0.5, 0.5]]}}, "notes_on_the_results": {"notes": ["No lower state came from starting with parallel or opposed spins."]}, "run_times": {"relaxation_and_ground_state": ["The learned potential PET-MAD, first guess at the structure, which DFT may not use (4 atoms): 11 s on 4 vCPUs (AMD EPYC).", "Our DFT code, r²SCAN single point, 7 runs: from 3 s (4 atoms, 5×5×5 k-mesh, spin-polarised) to 17 s (8 atoms, 256 k-points, spin-polarised, light settings) on 4 vCPUs (AMD EPYC), summing to 51 s.", "Our DFT code, r²SCAN relaxation, 2 runs (4 atoms, 4 steps): 8 s (8×8×8 k-mesh) and 17 s (15×15×15 k-mesh) on 4 vCPUs (AMD EPYC).", "Our DFT code, r²SCAN single point with band energies (4 atoms, 9×9×9 k-mesh, bands at 132 k-points): 12 s on 4 vCPUs (AMD EPYC).", "Our DFT code, r²SCAN single point with density of states (4 atoms, 13×13×13 k-mesh): 13 s on 4 vCPUs (AMD EPYC).", "Our DFT code, r²SCAN+SOC single point with density of states (4 atoms, 13×13×13 k-mesh): 17 s on 16 vCPUs (AMD EPYC).", "Together these used 12 vCPU-minutes."]}}